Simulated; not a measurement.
{"formula": "NaMnCl5", "space_group": "C2/c", "property": "band gap", "method": {"name": "HSE06, without phonons or spin–orbit coupling", "program": "dft", "known_error": "In our tests on 44 magnetic insulators of 3d metals, HSE06 missed the measured gap, mostly an edge of absorption, by 0.7 eV on average, and was usually too wide."}, "notes": ["The least direct gap is taken within one spin.", "HSE06 can hold up moments and open a false gap in a compound that is really a metal, as many with one d electron or a mixed valence are.", "Coordinates of k are in the reciprocal axes of the conventional cell.", "The remaining notes are on the crystal's structure and ground state.", "r²SCAN+U+rVV10 can choose the wrong magnetic order, or give one to a crystal that really has none."], "caution": "The crystal's structure or ground state is in some doubt; see the notes after the results.", "values": {"band_gap_eV": 0.37, "gap_type": "indirect", "valence_top_at": "Γ", "conduction_bottom_at": "zone-boundary point k = (0.5, 0.5, 0)", "least_direct_gap_eV": 0.4, "least_direct_gap_at": "Γ", "sizes_of_the_largest_moments_within_atomic_spheres_μB": {"Mn": 3.22, "Cl": 0.16}}, "structure": {"cell": {"a": 7.359, "b": 10.555, "c": 8.569, "beta": 106.05}, "sites": [["Na", "4e", 0, 0.3903, 0.25], ["Mn", "4a", 0, 0, 0], ["Cl", "4e", 0, 0.0988, 0.25], ["Cl", "8f", 0.1199, 0.1857, 0.616], ["Cl", "8f", 0.2002, 0.4265, 0.9679]], "relaxed_in": "r²SCAN+U+rVV10 (U = 1.7 eV on Mn)", "starting_structure": "a calculated one from the Alexandria database"}, "ground_state": {"method": "r²SCAN+U+rVV10", "program": "dft", "energy_above_hull_meV_per_atom": 74, "band_gap_eV": 0.0, "magnetic_order": "ferromagnetic", "kind_of_order_is_decided_in_this_method": false}, "notes_on_the_results": {"notes": ["Both edges belong to the majority spin.", "The remaining notes are on the crystal's structure and ground state.", "The crystal's relaxation moved far from the starting structure.", "The crystal's strongest bonds, judged by their lengths, formed layers before its relaxation, and now form a three-dimensional network.", "The gap depends on the magnetic order: on the k-points of the final runs in r²SCAN+U+rVV10, an order with opposed spins at +10.6 meV per Mn has a gap of about 0.4 eV, where the given order has none.", "The crystal comes out as a metal with its U, which suits insulators: a U favours moments, and an order of charges or orbitals that would open a gap can be missed."]}, "run_times": {"this_property": ["HSE06 single point with band energies, 2 runs (14 atoms, 63 k-points, spin-polarised): 45 s (bands at 12 k-points) and 96 s (bands at 5 k-points) on 16 vCPUs.", "HSE06 single point with band energies (14 atoms, 63 k-points, bands at 12 k-points, spin-polarised): 69 s on 32 vCPUs (Intel Xeon).", "PBEsol+U single point, 2 runs (14 atoms, 8 k-points, spin-polarised): 10 to 11 s each on 4 vCPUs (Intel Xeon).", "PBEsol+U search for the lowest filling of the orbitals (14 atoms, 8 k-points, spin-polarised, light settings): 95 s on 4 vCPUs (Intel Xeon).", "Together these used 82 vCPU-minutes."]}}